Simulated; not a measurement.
{"conductor": "TiN (rock salt)", "boundary": "Σ41 (540)[001] symmetric tilt boundary", "disorientation_deg": 12.7, "series": ["The resistance of grain boundaries in TiN (rock salt): symmetric tilt about [001]", "The resistance of the Σ41 (540)[001] symmetric tilt boundary in cubic conductors"], "method": "Landauer transmission at zero bias between two semi-infinite perfect crystals, from plane-wave PAW DFT in our DFT code, in r²SCAN, PBEsol and LAK (the meta-GGA of Lebeda, Aschebrock and Kümmel), all on one structure. The junction's potential comes from a slab of 326 atoms, with about 15 Å or more of each crystal, k-points that span 57 Å or more, Fermi–Dirac occupations at 300 K and no search for lower electronic states. Each crystal's potential comes from a bulk run of its own. The plane waves fade out smoothly around 510 eV in r²SCAN, 480 eV in PBEsol and 570 eV in LAK. The conductance per area, G, is averaged over the electrons' energies at 300 K, with the atoms at rest, and is summed over 290 inequivalent k-points in r²SCAN, which the program refined. With G₁ and G₂ the perfect crystals' ballistic conductances, the specific resistance is 1/G − (1/G₁ + 1/G₂)/2, a formula that takes the arriving electrons' directions to be randomised. 1 fΩ m² is 10⁻¹⁵ Ω m². In r²SCAN, PBEsol and LAK we left out the program's second self-consistent run, at 300 K and on refined k-points.", "structure_found_by": "The clean boundary is flat, ordered and at 0 K. 617 trials on interatomic potentials, ranked by the learned potential PET-MAD, proposed its forms, at the crystal's own composition. r²SCAN relaxed the best in a periodic bicrystal, whose boundaries are about 13 Å apart, and this is the lowest that ended soundly, or the simplest that ties with it. It was then set between two perfect crystals at r²SCAN's lattice, which were held at the offset of that bicrystal's grains, and r²SCAN relaxed the 24 Å between them again, in a slab with about 7 Å or more of each.", "tests": "On 15 ordered grain boundaries in 11 conductors, 25 Å of each crystal in the slab changed the resistance by at most 0.5%. Relaxing a region about 10 Å thicker around each of those boundaries changed its resistance by at most 2%. As a second code, SIESTA with TBtrans repeated 200 of our smaller ordered boundaries in PBEsol, on the same structures and by the same formula. Of those, 95 had a guest, and 183 were drawn at random. It gave no result on 2 more. Our DFT code's whole resistance differed from SIESTA's by a median 1.3%, and by at most 20%.", "lab_check": "We found no usable measurement of the resistance of a boundary or fault in such a compound. On elemental metals' clean boundaries this method missed its lab check, as in earlier studies, since real polycrystals resisted up to several times as much.", "doubts": ["Some of these results are doubtful; see the notes after them."], "results": {"r²SCAN": {"specific_resistance_fOhm_m2": 0.639, "conductance_per_fOhm_m2": 0.6967, "perfect_crystal's_ballistic_conductance_per_fOhm_m2": 1.26, "percent_of_channels_reflected": 44.6, "program's_estimate_of_the_k_sum's_error_in_the_conductance_percent": 0.8}, "PBEsol": {"specific_resistance_fOhm_m2": 0.625, "conductance_per_fOhm_m2": 0.7028, "perfect_crystal's_ballistic_conductance_per_fOhm_m2": 1.25, "percent_of_channels_reflected": 43.9, "program's_estimate_of_the_k_sum's_error_in_the_conductance_percent": 0.8}, "LAK": {"specific_resistance_fOhm_m2": 0.636, "conductance_per_fOhm_m2": 0.6993, "perfect_crystal's_ballistic_conductance_per_fOhm_m2": 1.26, "percent_of_channels_reflected": 44.5, "program's_estimate_of_the_k_sum's_error_in_the_conductance_percent": 0.7}}, "range_across_methods_as_percent_of_their_mean": 2.2, "resistivity_that_one_such_boundary_across_a_line_every_10_nm_would_add_uOhm_cm": {"r²SCAN": 6.39, "PBEsol": 6.25, "LAK": 6.36}, "copper_calculated_likewise": {"boundary": "Σ5 (210)[001] symmetric tilt boundary", "specific_resistance_fOhm_m2": {"r²SCAN": 0.142, "PBEsol": 0.14, "LAK": 0.146}, "this_boundary's_over_that": {"r²SCAN": 4.5, "PBEsol": 4.5, "LAK": 4.4}}, "the_boundary": {"about": "In r²SCAN, for the clean boundary in the periodic bicrystal. A bond joins unlike atoms within 2.64 Å. An atom is disturbed if its neighbours lie, as a root mean square, over a tenth of the shortest bond from their places in either grain.", "lattice_constants_A": [4.232, 4.232, 4.232], "energy_J_m2": 1.792, "excess_volume_A3_per_A2": 0.28, "repeat's_area_A2": 57.3, "the_boundary's_plane_is": "no mirror or glide plane", "disturbed_atoms_per_nm2": 41.9, "net_bonds_missing_per_nm2": 8.7, "shortest_distances_A": {"bicrystal": {"N–N": 2.65, "N–Ti": 1.94, "Ti–Ti": 2.73}, "bulk": {"N–N": 2.99, "N–Ti": 2.12, "Ti–Ti": 2.99}}}, "its_electrons": {"method": "r²SCAN", "percent_reflected_at_0.15_eV_below_the_Fermi_level_at_it_and_0.15_eV_above": [45, 45, 44], "least_and_most_Bader_charge_e": {"between_the_crystals": {"N": [-1.86, -1.68], "Ti": [1.63, 1.88]}, "in_the_lower_crystal": {"N": -1.83, "Ti": 1.83}}}, "structure": {"repeat_in_the_plane_A": [[4.2322, 0.0, 0.0], [2.1161, 13.5496, 0.0]], "lower_crystal": {"fills_the_heights_below_A": 0.378, "vectors_A": [[-4.2322, 0.0, 0.0], [2.1161, -13.5496, 0.0], [0.0, 2.9743, 0.3305]], "atoms_A": [["Ti", 0.0, 10.915, 3.187], ["N", 2.116, 10.585, 6.161]]}, "atoms_between_A": [["N", 4.232, 0.666, 0.54], ["Ti", 2.116, 0.668, 0.555], ["N", 4.232, 3.642, 0.862], ["Ti", 2.116, 3.652, 0.877], ["N", 4.232, 6.629, 1.194], ["Ti", 2.116, 6.63, 1.195], ["N", 4.232, 9.601, 1.53], ["Ti", 2.116, 9.596, 1.515], ["N", 4.232, 12.567, 1.86], ["Ti", 2.116, 12.564, 1.857], ["N", 2.116, 1.988, 2.184], ["Ti", 4.232, 1.99, 2.178], ["N", 2.116, 4.973, 2.513], ["Ti", 4.232, 4.972, 2.486], ["N", 2.116, 7.965, 2.855], ["Ti", 4.232, 7.954, 2.843], ["N", 2.116, 10.927, 3.189], ["Ti", 4.232, 10.924, 3.191], ["N", 4.232, 0.327, 3.507], ["Ti", 2.116, 0.333, 3.514], ["N", 4.232, 3.301, 3.827], ["Ti", 2.116, 3.31, 3.824], ["N", 4.232, 6.309, 4.158], ["Ti", 2.116, 6.302, 4.141], ["N", 4.232, 9.298, 4.519], ["Ti", 2.116, 9.294, 4.523], ["N", 4.232, 12.237, 4.862], ["Ti", 2.116, 12.241, 4.879], ["N", 2.116, 1.638, 5.15], ["Ti", 4.232, 1.625, 5.165], ["N", 2.116, 4.618, 5.435], ["Ti", 4.232, 4.642, 5.438], ["N", 2.116, 7.647, 5.811], ["Ti", 4.232, 7.661, 5.819], ["N", 2.116, 10.615, 6.212], ["Ti", 4.232, 10.606, 6.229], ["Ti", 2.116, 0.006, 6.528], ["N", 0.0, -0.001, 6.517], ["Ti", 2.116, 2.964, 6.771], ["N", 4.232, 2.956, 6.775], ["Ti", 2.116, 5.951, 7.027], ["N", 4.232, 5.965, 7.063], ["N", 4.232, 9.014, 7.526], ["Ti", 2.116, 8.963, 7.52], ["Ti", 2.116, 11.939, 7.905], ["N", 4.232, 11.931, 7.904], ["Ti", 4.232, 1.306, 8.159], ["N", 2.116, 1.302, 8.151], ["N", 2.116, 4.283, 8.343], ["Ti", 4.232, 4.303, 8.363], ["Ti", 4.232, 7.301, 8.629], ["N", 2.116, 7.304, 8.672], ["Ti", 4.232, 10.302, 9.3], ["N", 2.116, 10.313, 9.309], ["N", 2.116, 13.261, 9.563], ["Ti", 4.232, 13.243, 9.605], ["Ti", 2.116, 2.668, 9.725], ["N", 4.232, 2.64, 9.742], ["Ti", 2.116, 5.657, 9.878], ["N", 4.232, 5.628, 9.918], ["N", 4.232, 8.787, 10.623], ["Ti", 2.116, 8.896, 10.88], ["Ti", 2.116, 11.753, 11.057], ["N", 4.232, 11.668, 11.052], ["N", 2.116, 1.071, 11.2], ["Ti", 4.232, 1.045, 11.207], ["N", 2.116, 4.039, 11.264], ["Ti", 4.232, 4.034, 11.273], ["Ti", 4.232, 6.98, 11.382], ["N", 2.116, 6.997, 11.408], ["Ti", 4.232, 10.185, 12.457], ["N", 2.116, 10.084, 12.551], ["N", 2.116, 13.078, 12.723], ["Ti", 2.116, 2.508, 12.731], ["N", 4.232, 5.443, 12.739], ["N", 4.232, 2.495, 12.737], ["Ti", 2.116, 5.482, 12.751], ["Ti", 4.232, 13.082, 12.764], ["N", 2.116, 6.949, 14.064], ["Ti", 4.232, 6.946, 14.119], ["Ti", 2.116, 11.52, 14.134], ["Ti", 4.232, 4.01, 14.2], ["N", 2.116, 4.003, 14.21], ["N", 2.116, 1.033, 14.257], ["Ti", 4.232, 1.007, 14.267], ["N", 4.232, 11.547, 14.316], ["N", 4.232, 8.626, 15.088], ["Ti", 2.116, 8.511, 15.214], ["N", 4.232, 5.598, 15.577], ["Ti", 2.116, 5.572, 15.595], ["Ti", 2.116, 2.589, 15.715], ["N", 4.232, 2.608, 15.73], ["N", 2.116, 13.191, 15.846], ["Ti", 4.232, 13.22, 15.865], ["Ti", 4.232, 10.319, 16.13], ["N", 2.116, 10.308, 16.207], ["N", 2.116, 7.292, 16.812], ["Ti", 4.232, 7.283, 16.878], ["N", 2.116, 4.228, 17.136], ["Ti", 4.232, 4.257, 17.135], ["N", 2.116, 1.266, 17.314], ["Ti", 4.232, 1.287, 17.335], ["Ti", 2.116, 11.904, 17.523], ["N", 4.232, 11.901, 17.567], ["N", 4.232, 8.977, 18.008], ["Ti", 2.116, 8.957, 18.067], ["N", 4.232, 5.922, 18.439], ["Ti", 2.116, 5.959, 18.433], ["N", 4.232, 2.921, 18.71], ["Ti", 2.116, 2.923, 18.705], ["N", 0.0, -0.034, 18.957], ["Ti", 2.116, -0.032, 18.934], ["N", 2.116, 10.605, 19.295], ["Ti", 4.232, 10.58, 19.267], ["N", 2.116, 7.618, 19.702], ["Ti", 4.232, 7.601, 19.713], ["N", 2.116, 4.594, 20.03], ["Ti", 4.232, 4.594, 20.047], ["N", 2.116, 1.606, 20.329], ["Ti", 4.232, 1.612, 20.314], ["N", 4.232, 12.222, 20.627], ["Ti", 2.116, 12.216, 20.597], ["N", 4.232, 9.274, 20.979], ["Ti", 2.116, 9.263, 20.988], ["N", 4.232, 6.271, 21.344], ["Ti", 2.116, 6.267, 21.352], ["N", 4.232, 3.272, 21.667], ["Ti", 2.116, 3.279, 21.674], ["N", 4.232, 0.307, 21.977], ["Ti", 2.116, 0.313, 21.974], ["N", 2.116, 10.911, 22.296], ["Ti", 4.232, 10.907, 22.305], ["N", 2.116, 7.939, 22.641], ["Ti", 4.232, 7.938, 22.658], ["N", 2.116, 4.948, 22.98], ["Ti", 4.232, 4.951, 22.994], ["N", 2.116, 1.96, 23.31], ["Ti", 4.232, 1.971, 23.314], ["N", 4.232, 12.55, 23.633], ["Ti", 2.116, 12.541, 23.64], ["N", 4.232, 9.583, 23.963], ["Ti", 2.116, 9.585, 23.965], ["N", 4.232, 6.606, 24.294], ["Ti", 2.116, 6.609, 24.29], ["N", 4.232, 3.623, 24.625], ["Ti", 2.116, 3.628, 24.606]], "upper_crystal": {"fills_the_heights_above_A": 24.784, "vectors_A": [[4.2322, 0.0, 0.0], [-2.1161, 13.5496, 0.0], [0.0, -2.9743, 0.3305]], "atoms_A": [["Ti", 6.348, 2.634, 15.696], ["N", 4.232, 2.965, 18.67]]}}, "notes_on_the_results": {"doubts": ["Few or none of the search's random starts led straight to this form, so a lower one may well exist.", "A lower candidate was set aside, since its grains had distorted to their middles or its relaxation hadn't ended.", "In the transmission's longer slab r²SCAN leaves a force of 0.24 eV/Å on a relaxed atom."]}, "run_times": ["r²SCAN relaxation between two leads, in our DFT code (230 atoms): 26 s on one H100.", "r²SCAN transmission in our DFT code (326 atoms): 255 s on one H100.", "PBEsol transmission in our DFT code (326 atoms): 232 s on one H100.", "LAK transmission in our DFT code (326 atoms): 273 s on one H100."]}